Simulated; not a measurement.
{"series": "A vacancy of Ti, in a stack of monoclinic HfO₂(010) between TiN(001) electrodes, by its depth", "what_changes": "its depth", "about": "These values are gathered from the members' own records, and the series may have further members that aren't given here. A pair of members is compared in the methods that have both. The methods disagree on it if two put it in opposite orders, each by more than any stated margin, and it's otherwise too close to tell if one is within that margin. Signs are counted likewise. A percentage is null where the mean size is within the margin. Agreement between methods doesn't show that they're right.", "quantities": [{"quantity": "the formation energy at the electrode's Fermi level, with atoms from their elements, in eV", "methods_and_checks": ["Plane-wave PAW DFT, with waves that fade out about a cutoff of 510 eV and end at 561, a shifted 2×2×1 k-mesh and 0.2 eV of Gaussian smearing, extrapolated to none. The meta-GGA r²SCAN relaxed all the atoms, and so did the screened hybrid HSE06 for a defect that was put over 3.5 Å into the oxide. The other values, with the meta-GGA LAK's and the GGA PBEsol's, are single points on r²SCAN's structures. Each functional's last run had a search for lower electronic states, and a free spin unless a note says otherwise. A hybrid gives the oxide the widest gap of these, and is the least suited to the metal. Against 10 measured barriers for electrons, in stacks with stoichiometric interfaces, HSE06 was 1.34 eV off on average (42% of their size), mostly too low. That failed our check, as it did no better between like cases than predicting no change. Against 8 measured barriers for electrons, in stacks with oxidised interfaces, HSE06 was 0.80 eV off on average (25% of their size), mostly too low. That failed our check, as it did no better between like cases than predicting no change. A defect's shift of the barrier had the measured sign in 9 of 9 cases in HSE06, as a median over sites, though 7 of those medians were under 0.1 eV. No formation energy or size of a shift was checked. The cell is neutral, so any charge on the defect comes from the electrodes, whose Fermi level sets it. Every value is for this cell's 9.4 × 10¹³ defects per cm², with no correction to a lone defect. Inside the oxide that density favours smaller charges, lowers a positive defect's levels and raises a negative one's. No value has vibrations or temperature. The electrode has drawn O outwards, so that the oxide's outer layers are rebuilt and have O vacancies of their own. "], "members": [{"member": "4.2 Å inside the electrode from interface 1, where Ti56 had six N", "note": "The clean oxide has filled states of its own in its gap, 0.6 eV under the Fermi level in r²SCAN.", "HSE06": 3.3, "LAK": 2.65, "r²SCAN": 3.33, "PBEsol": 3.92}, {"member": "in the electrode's outer plane at interface 1, where Ti113 had five N and one O", "note": "The clean oxide has filled states of its own in its gap, 0.6 eV under the Fermi level in r²SCAN.", "HSE06": 4.06, "LAK": 3.71, "r²SCAN": 4.27, "PBEsol": 4.72}], "agreement": {"margin": 0.05, "all methods": {"on_each_member's_sign": {"agree": 2, "disagree": 0}, "on_each_pair's_order": {"agree": 1, "disagree": 0}}, "LAK against HSE06": {"on_each_member's_sign": {"agree": 2, "disagree": 0}, "on_each_pair's_order": {"agree": 1, "disagree": 0}, "mean_difference": -0.5, "mean_absolute_difference_as_percent_of_the_mean_size": 13.6, "mean_absolute_difference_in_changes_between_members_as_percent_of_their_mean_size": 39.5}, "r²SCAN against HSE06": {"on_each_member's_sign": {"agree": 2, "disagree": 0}, "on_each_pair's_order": {"agree": 1, "disagree": 0}, "mean_difference": 0.12, "mean_absolute_difference_as_percent_of_the_mean_size": 3.3, "mean_absolute_difference_in_changes_between_members_as_percent_of_their_mean_size": 23.7}, "PBEsol against HSE06": {"on_each_member's_sign": {"agree": 2, "disagree": 0}, "on_each_pair's_order": {"agree": 1, "disagree": 0}, "mean_difference": 0.64, "mean_absolute_difference_as_percent_of_the_mean_size": 17.4, "mean_absolute_difference_in_changes_between_members_as_percent_of_their_mean_size": 5.3}}}, {"quantity": "the shift of the electron barrier at the nearer interface, in eV", "methods_and_checks": ["Plane-wave PAW DFT, with waves that fade out about a cutoff of 510 eV and end at 561, a shifted 2×2×1 k-mesh and 0.2 eV of Gaussian smearing, extrapolated to none. The meta-GGA r²SCAN relaxed all the atoms, and so did the screened hybrid HSE06 for a defect that was put over 3.5 Å into the oxide. The other values, with the meta-GGA LAK's and the GGA PBEsol's, are single points on r²SCAN's structures. Each functional's last run had a search for lower electronic states, and a free spin unless a note says otherwise. A hybrid gives the oxide the widest gap of these, and is the least suited to the metal. Against 10 measured barriers for electrons, in stacks with stoichiometric interfaces, HSE06 was 1.34 eV off on average (42% of their size), mostly too low. That failed our check, as it did no better between like cases than predicting no change. Against 8 measured barriers for electrons, in stacks with oxidised interfaces, HSE06 was 0.80 eV off on average (25% of their size), mostly too low. That failed our check, as it did no better between like cases than predicting no change. A defect's shift of the barrier had the measured sign in 9 of 9 cases in HSE06, as a median over sites, though 7 of those medians were under 0.1 eV. No formation energy or size of a shift was checked. The cell is neutral, so any charge on the defect comes from the electrodes, whose Fermi level sets it. Every value is for this cell's 9.4 × 10¹³ defects per cm², with no correction to a lone defect. Inside the oxide that density favours smaller charges, lowers a positive defect's levels and raises a negative one's. No value has vibrations or temperature. The electrode has drawn O outwards, so that the oxide's outer layers are rebuilt and have O vacancies of their own. "], "members": [{"member": "4.2 Å inside the electrode from interface 1, where Ti56 had six N", "note": "The clean oxide has filled states of its own in its gap, 0.6 eV under the Fermi level in r²SCAN.", "HSE06": -0.01, "LAK": -0.01, "r²SCAN": -0.01, "PBEsol": 0.0}, {"member": "in the electrode's outer plane at interface 1, where Ti113 had five N and one O", "note": "The clean oxide has filled states of its own in its gap, 0.6 eV under the Fermi level in r²SCAN.", "HSE06": 0.44, "LAK": 0.43, "r²SCAN": 0.42, "PBEsol": 0.39}], "agreement": {"margin": 0.02, "all methods": {"on_each_member's_sign": {"agree": 1, "disagree": 0, "too_close_to_tell": 1}, "on_each_pair's_order": {"agree": 1, "disagree": 0}}, "LAK against HSE06": {"on_each_member's_sign": {"agree": 1, "disagree": 0, "too_close_to_tell": 1}, "on_each_pair's_order": {"agree": 1, "disagree": 0}, "mean_difference": -0.005, "mean_absolute_difference_as_percent_of_the_mean_size": 2.2, "mean_absolute_difference_in_changes_between_members_as_percent_of_their_mean_size": 2.2}, "r²SCAN against HSE06": {"on_each_member's_sign": {"agree": 1, "disagree": 0, "too_close_to_tell": 1}, "on_each_pair's_order": {"agree": 1, "disagree": 0}, "mean_difference": -0.01, "mean_absolute_difference_as_percent_of_the_mean_size": 4.4, "mean_absolute_difference_in_changes_between_members_as_percent_of_their_mean_size": 4.4}, "PBEsol against HSE06": {"on_each_member's_sign": {"agree": 1, "disagree": 0, "too_close_to_tell": 1}, "on_each_pair's_order": {"agree": 1, "disagree": 0}, "mean_difference": -0.02, "mean_absolute_difference_as_percent_of_the_mean_size": 13.3, "mean_absolute_difference_in_changes_between_members_as_percent_of_their_mean_size": 13.3}}}]}